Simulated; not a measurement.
{"formula": "Tl2CeP2S7", "space_group": "P2_1/c", "property": "a calculation that gave no result", "of": "relaxed structure and ground state", "method": {"name": "LAK", "program": "VASP 6.6.1", "in_general": "The crystal is relaxed with density functional theory in VASP, a plane-wave PAW code, using LAK, a meta-GGA functional, with spin. DFT starts from a learned potential's guess (PET-MAD or PET-OMat) where that lies near the starting structure, and from the starting structure too where the guess goes far. A few collinear magnetic orders are tried wherever a moment survives, and the relaxation keeps the starting symmetry unless such an order lowers it. All this is at 0 K, for perfectly ordered crystals, without zero-point energy, spin–orbit coupling, a Hubbard U or long-range dispersion forces. VASP gives the energies, forces and stresses, and our own optimiser moves the atoms and the cell, with the stress corrected for the finite cutoff."}, "notes": ["Its times may leave out other runs that it had begun."], "structure": {"relaxed_in": null, "starting_structure": "a measured one from the Crystallography Open Database", "before_relaxation": {"space_group": "P2_1/c", "cell": {"a": 9.27, "b": 6.675, "c": 20.486, "beta": 108.41}, "sites": [["Tl", "4e", 0.1752, 0.008, 0.313], ["Tl", "4e", 0.2458, 0.5123, 0.4899], ["Ce", "4e", 0.3383, 0.0226, 0.6518], ["P", "4e", 0.0329, 0.0063, 0.4533], ["P", "4e", 0.4324, 0.5118, 0.3349], ["S", "4e", 0.0519, 0.2447, 0.6005], ["S", "4e", 0.0733, 0.7485, 0.0998], ["S", "4e", 0.2194, 0.0004, 0.7659], ["S", "4e", 0.2609, 0.0204, 0.4885], ["S", "4e", 0.4106, 0.0529, 0.2159], ["S", "4e", 0.4497, 0.7477, 0.3991], ["S", "4e", 0.4736, 0.238, 0.8943]]}}, "notes_on_the_results": {"notes": ["It was stopped before it finished."]}, "run_times": {"this_calculation": ["The learned potential PET-MAD, first guess at the structure, which DFT may not use (48 atoms): 18 s on 4 vCPUs (AMD EPYC).", "VASP, LAK single point, 6 runs (48 atoms, light settings): from 20 min (8 k-points) to 52 min (6 k-points, spin-polarised) on 16 vCPUs, summing to 3.7 h.", "VASP, LAK single point (48 atoms, 32 k-points, spin-polarised): 87 min on 32 vCPUs (AMD EPYC).", "The learned potential PET-OMat, finite-difference Hessian to precondition DFT's relaxation, 4 runs (48 atoms): 16 to 22 s each on 4 vCPUs, summing to 77 s.", "VASP, LAK relaxation, 4 runs (48 atoms, spin-polarised): from 7.0 h (24 k-points, 9 steps) to 9.2 h (8 k-points, 13 steps) on 32 vCPUs, summing to 32 h.", "VASP, LAK single point with band energies, unfinished (48 atoms, 24 k-points, spin-polarised): 10 h on 32 vCPUs (Intel Xeon).", "Together these used 1466 vCPU-hours."]}}